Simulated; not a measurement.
{"material": "amorphous Zr₀.₆Tm₀.₄O₁.₈ on 4H-SiC", "family": "amorphous insulators on GaN and silicon carbide", "design": {"channel": "4H-SiC", "host": "Zr", "guest": "Tm", "share": 0.4, "nitrogen": 0}, "what": "one periodic stack of partly crystallised Zr₀.₆Tm₀.₄O₁.₈ and 4H-SiC(0001), with two interfaces", "formula": "Tm14Zr21C120H24O75Si120", "method": "Quenched from the melt with the learned potential PET-MAD, and partly relaxed in r²SCAN (our DFT code) with the channel's inner planes held. The barriers use this stack's line-up, HSE06 edges for the channel, and dielectric-dependent PBE0 edges for the vibrating glass. The channel is two mirrored halves, whose backs are capped with hydrogen and face each other across a gap.", "check_against_measurements": {"summary": "Barriers for holes were compared with 18 photoemission values from three groups, mostly of simple oxides on GaN. A change of insulator within one group's values was 0.63 eV off, against 1.03 eV for predicting no change, but among the metal oxides alone it was hardly better than predicting no change. Barriers for electrons failed the same check (1.6 eV off, no better than no change), and oxynitrides, the interface's own dipole and the other properties are unchecked.", "properties": {"barrier for holes": {"bar": "missed, with an error in a change of 0.63 eV, where 0.5 was allowed and predicting no change gives 1.03", "least_change_taken_as_resolved": "0.65 eV"}}, "failed": {"barrier for electrons": "an error in a change of 1.63 eV, against a bar of 0.50 and 1.60 for predicting no change"}}, "known_limit": "Against 12 measured cases on GaN and SiC, ten of this method's conduction edges were within about 0.8 eV, as often high as low. MgO's was about 3 eV too low, and that of an oxide of Al and Ti 1.5 eV too high. So a change in the barrier for electrons between insulators was no better than predicting none. Where our DFT code holds a lanthanide's 4f shell in the core, it uses pslibrary's PAW files with an added f projector. That projector was set by agreement with VASP, so a repeat in VASP isn't wholly independent.", "caveats": ["The learned potential treated Tm as Lu. DFT has Tm with its 4f shell in the core, so the edges leave out any 4f levels.", "By our own rule, a cell is partly crystallised if its cations' strongest Bragg peak is over half a perfect crystal's. Glassy ones have 0.15 to 0.4 of it, and some lie between.", "The hybrid's gaps of these glasses can miss those of real films by about 2 eV either way. Silica's is 9.9 eV against a measured 8.9 (Afanas'ev and Stesmans, 2000), and MgO's barriers on GaN are 2.3 eV for holes and 0.1 for electrons, against a measured 1.2 and 2.8 (Supardan and colleagues, 2019)."], "quench_ps": 13.8, "partly_crystallised": true, "strongest_bragg_peak_of_the_cations": 0.508, "barriers_ev": {"electrons": 0.297, "holes": 2.505}, "r2scan_gap_at_one_k_point_ev": 2.668, "largest_force_left_ev_angstrom": 0.086, "structure_from_learned_potential": {"lattice_angstrom": [[9.228, 5.328, 0.0], [-9.228, 5.328, 0.0], [0.0, 0.0, 44.458]], "sites_fractional": [["Si", 0.9969, 0.4967, 0.6173], ["Si", 0.1649, 0.8357, 0.6172], ["Si", 0.9968, 0.9977, 0.6154], ["Si", 0.1665, 0.3346, 0.6174], ["Si", 0.331, 0.6639, 0.6165], ["Si", 0.3312, 0.1647, 0.617], ["Si", 0.4963, 0.4929, 0.6171], ["Si", 0.6626, 0.8334, 0.6165], ["Si", 0.4962, 0.9999, 0.6164], ["Si", 0.6647, 0.3309, 0.6165], ["Si", 0.8311, 0.6657, 0.6172], ["Si", 0.834, 0.1675, 0.615], ["C", 0.1636, 0.6659, 0.6034], ["C", 0.3302, 0.9996, 0.6021], ["C", 0.1651, 0.1665, 0.603], ["C", 0.3332, 0.4984, 0.6025], ["C", 0.4971, 0.8323, 0.6024], ["C", 0.4984, 0.3298, 0.6024], ["C", 0.6631, 0.6648, 0.6035], ["C", 0.8302, 0.9983, 0.602], ["C", 0.6658, 0.166, 0.6022], ["C", 0.8314, 0.4988, 0.6029], ["C", 0.9971, 0.8313, 0.6021], ["C", 0.0008, 0.3342, 0.6021], ["Si", 0.1659, 0.6666, 0.5603], ["Si", 0.3326, 0.9999, 0.5599], ["Si", 0.1666, 0.1669, 0.5601], ["Si", 0.3334, 0.4997, 0.56], ["Si", 0.4994, 0.833, 0.5599], ["Si", 0.4996, 0.3326, 0.5599], ["Si", 0.6658, 0.6663, 0.5603], ["Si", 0.8325, 0.9995, 0.5596], ["Si", 0.6663, 0.1667, 0.5598], ["Si", 0.8331, 0.4998, 0.5601], ["Si", 0.9996, 0.8327, 0.5598], ["Si", 0.0005, 0.3339, 0.5598], ["C", 0.1667, 0.5, 0.5457], ["C", 0.3333, 0.8333, 0.5457], ["C", 0.1667, 1.0, 0.5457], ["C", 0.3333, 0.3333, 0.5457], ["C", 0.5, 0.6667, 0.5457], ["C", 0.5, 0.1667, 0.5457], ["C", 0.6667, 0.5, 0.5457], ["C", 0.8333, 0.8333, 0.5457], ["C", 0.6667, 1.0, 0.5457], ["C", 0.8333, 0.3333, 0.5457], ["C", 0.0, 0.6667, 0.5457], ["C", 0.0, 0.1667, 0.5457], ["Si", 0.1667, 0.5, 0.5031], ["Si", 0.3333, 0.8333, 0.5031], ["Si", 0.1667, 1.0, 0.5031], ["Si", 0.3333, 0.3333, 0.5031], ["Si", 0.5, 0.6667, 0.5031], ["Si", 0.5, 0.1667, 0.5031], ["Si", 0.6667, 0.5, 0.5031], ["Si", 0.8333, 0.8333, 0.5031], ["Si", 0.6667, 1.0, 0.5031], ["Si", 0.8333, 0.3333, 0.5031], ["Si", 0.0, 0.6667, 0.5031], ["Si", 0.0, 0.1667, 0.5031], ["C", 0.1667, 0.6667, 0.4889], ["C", 0.3333, 0.0, 0.4889], ["C", 0.1667, 0.1667, 0.4889], ["C", 0.3333, 0.5, 0.4889], ["C", 0.5, 0.8333, 0.4889], ["C", 0.5, 0.3333, 0.4889], ["C", 0.6667, 0.6667, 0.4889], ["C", 0.8333, 0.0, 0.4889], ["C", 0.6667, 0.1667, 0.4889], ["C", 0.8333, 0.5, 0.4889], ["C", 0.0, 0.8333, 0.4889], ["C", 0.0, 0.3333, 0.4889], ["Si", 0.1667, 0.6667, 0.4465], ["Si", 0.3333, 0.0, 0.4465], ["Si", 0.1667, 0.1667, 0.4465], ["Si", 0.3333, 0.5, 0.4465], ["Si", 0.5, 0.8333, 0.4465], ["Si", 0.5, 0.3333, 0.4465], ["Si", 0.6667, 0.6667, 0.4465], ["Si", 0.8333, 0.0, 0.4465], ["Si", 0.6667, 0.1667, 0.4465], ["Si", 0.8333, 0.5, 0.4465], ["Si", 0.0, 0.8333, 0.4465], ["Si", 0.0, 0.3333, 0.4465], ["C", 1.0, 0.5, 0.4325], ["C", 0.1667, 0.8333, 0.4325], ["C", 0.0, 0.0, 0.4325], ["C", 0.1667, 0.3333, 0.4325], ["C", 0.3333, 0.6667, 0.4325], ["C", 0.3333, 0.1667, 0.4325], ["C", 0.5, 0.5, 0.4325], ["C", 0.6667, 0.8333, 0.4325], ["C", 0.5, 1.0, 0.4325], ["C", 0.6667, 0.3333, 0.4325], ["C", 0.8333, 0.6667, 0.4325], ["C", 0.8333, 0.1667, 0.4325], ["Si", 1.0, 0.5, 0.3899], ["Si", 0.1667, 0.8333, 0.3899], ["Si", 0.0, 0.0, 0.3899], ["Si", 0.1667, 0.3333, 0.3899], ["Si", 0.3333, 0.6667, 0.3899], ["Si", 0.3333, 0.1667, 0.3899], ["Si", 0.5, 0.5, 0.3899], ["Si", 0.6667, 0.8333, 0.3899], ["Si", 0.5, 1.0, 0.3899], ["Si", 0.6667, 0.3333, 0.3899], ["Si", 0.8333, 0.6667, 0.3899], ["Si", 0.8333, 0.1667, 0.3899], ["C", 0.1667, 0.6667, 0.3757], ["C", 0.3333, 0.0, 0.3757], ["C", 0.1667, 0.1667, 0.3757], ["C", 0.3333, 0.5, 0.3757], ["C", 0.5, 0.8333, 0.3757], ["C", 0.5, 0.3333, 0.3757], ["C", 0.6667, 0.6667, 0.3757], ["C", 0.8333, 0.0, 0.3757], ["C", 0.6667, 0.1667, 0.3757], ["C", 0.8333, 0.5, 0.3757], ["C", 0.0, 0.8333, 0.3757], ["C", 0.0, 0.3333, 0.3757], ["H", 0.1667, 0.6667, 0.3516], ["H", 0.3333, 0.0, 0.3516], ["H", 0.1667, 0.1667, 0.3516], ["H", 0.3333, 0.5, 0.3516], ["H", 0.5, 0.8333, 0.3516], ["H", 0.5, 0.3333, 0.3516], ["H", 0.6667, 0.6667, 0.3516], ["H", 0.8333, 0.0, 0.3516], ["H", 0.6667, 0.1667, 0.3516], ["H", 0.8333, 0.5, 0.3516], ["H", 0.0, 0.8333, 0.3516], ["H", 0.0, 0.3333, 0.3516], ["Si", 0.0085, 0.5041, 0.0], ["Si", 0.1678, 0.8346, 0.9999], ["Si", 0.0009, 0.0017, 0.9996], ["Si", 0.1726, 0.3411, 0.9992], ["Si", 0.3384, 0.673, 1.0], ["Si", 0.3324, 0.1652, 0.9997], ["Si", 0.5029, 0.5041, 0.9999], ["Si", 0.6688, 0.8371, 0.9995], ["Si", 0.505, 0.009, 0.9983], ["Si", 0.6728, 0.3415, 0.9998], ["Si", 0.832, 0.6716, 0.0009], ["Si", 0.8334, 0.1718, 0.9991], ["C", 0.1708, 0.6706, 0.0143], ["C", 0.3351, 0.0012, 0.0136], ["C", 0.1676, 0.1703, 0.0131], ["C", 0.3361, 0.5047, 0.0141], ["C", 0.5038, 0.8406, 0.013], ["C", 0.5012, 0.3342, 0.0133], ["C", 0.6669, 0.6705, 0.0148], ["C", 0.8357, 0.005, 0.0132], ["C", 0.6699, 0.1729, 0.014], ["C", 0.8397, 0.5065, 0.0136], ["C", 0.0014, 0.8368, 0.0141], ["C", 0.003, 0.3352, 0.0135], ["Si", 0.1674, 0.6674, 0.0567], ["Si", 0.334, 0.0002, 0.0563], ["Si", 0.1667, 0.1674, 0.0563], ["Si", 0.3336, 0.5007, 0.0565], ["Si", 0.5006, 0.8348, 0.0561], ["Si", 0.5001, 0.3331, 0.0562], ["Si", 0.6664, 0.6673, 0.0568], ["Si", 0.8338, 0.001, 0.0562], ["Si", 0.6671, 0.1676, 0.0564], ["Si", 0.8345, 0.501, 0.0564], ["Si", 0.0002, 0.834, 0.0567], ["Si", 0.0004, 0.3334, 0.0564], ["C", 0.1667, 0.5, 0.0707], ["C", 0.3333, 0.8333, 0.0707], ["C", 0.1667, 1.0, 0.0707], ["C", 0.3333, 0.3333, 0.0707], ["C", 0.5, 0.6667, 0.0707], ["C", 0.5, 0.1667, 0.0707], ["C", 0.6667, 0.5, 0.0707], ["C", 0.8333, 0.8333, 0.0707], ["C", 0.6667, 1.0, 0.0707], ["C", 0.8333, 0.3333, 0.0707], ["C", 0.0, 0.6667, 0.0707], ["C", 0.0, 0.1667, 0.0707], ["Si", 0.1667, 0.5, 0.1133], ["Si", 0.3333, 0.8333, 0.1133], ["Si", 0.1667, 1.0, 0.1133], ["Si", 0.3333, 0.3333, 0.1133], ["Si", 0.5, 0.6667, 0.1133], ["Si", 0.5, 0.1667, 0.1133], ["Si", 0.6667, 0.5, 0.1133], ["Si", 0.8333, 0.8333, 0.1133], ["Si", 0.6667, 1.0, 0.1133], ["Si", 0.8333, 0.3333, 0.1133], ["Si", 0.0, 0.6667, 0.1133], ["Si", 0.0, 0.1667, 0.1133], ["C", 0.1667, 0.6667, 0.1275], ["C", 0.3333, 0.0, 0.1275], ["C", 0.1667, 0.1667, 0.1275], ["C", 0.3333, 0.5, 0.1275], ["C", 0.5, 0.8333, 0.1275], ["C", 0.5, 0.3333, 0.1275], ["C", 0.6667, 0.6667, 0.1275], ["C", 0.8333, 0.0, 0.1275], ["C", 0.6667, 0.1667, 0.1275], ["C", 0.8333, 0.5, 0.1275], ["C", 0.0, 0.8333, 0.1275], ["C", 0.0, 0.3333, 0.1275], ["Si", 0.1667, 0.6667, 0.1699], ["Si", 0.3333, 0.0, 0.1699], ["Si", 0.1667, 0.1667, 0.1699], ["Si", 0.3333, 0.5, 0.1699], ["Si", 0.5, 0.8333, 0.1699], ["Si", 0.5, 0.3333, 0.1699], ["Si", 0.6667, 0.6667, 0.1699], ["Si", 0.8333, 0.0, 0.1699], ["Si", 0.6667, 0.1667, 0.1699], ["Si", 0.8333, 0.5, 0.1699], ["Si", 0.0, 0.8333, 0.1699], ["Si", 0.0, 0.3333, 0.1699], ["C", 1.0, 0.5, 0.1839], ["C", 0.1667, 0.8333, 0.1839], ["C", 0.0, 0.0, 0.1839], ["C", 0.1667, 0.3333, 0.1839], ["C", 0.3333, 0.6667, 0.1839], ["C", 0.3333, 0.1667, 0.1839], ["C", 0.5, 0.5, 0.1839], ["C", 0.6667, 0.8333, 0.1839], ["C", 0.5, 1.0, 0.1839], ["C", 0.6667, 0.3333, 0.1839], ["C", 0.8333, 0.6667, 0.1839], ["C", 0.8333, 0.1667, 0.1839], ["Si", 1.0, 0.5, 0.2265], ["Si", 0.1667, 0.8333, 0.2265], ["Si", 0.0, 0.0, 0.2265], ["Si", 0.1667, 0.3333, 0.2265], ["Si", 0.3333, 0.6667, 0.2265], ["Si", 0.3333, 0.1667, 0.2265], ["Si", 0.5, 0.5, 0.2265], ["Si", 0.6667, 0.8333, 0.2265], ["Si", 0.5, 1.0, 0.2265], ["Si", 0.6667, 0.3333, 0.2265], ["Si", 0.8333, 0.6667, 0.2265], ["Si", 0.8333, 0.1667, 0.2265], ["C", 0.1667, 0.6667, 0.2407], ["C", 0.3333, 0.0, 0.2407], ["C", 0.1667, 0.1667, 0.2407], ["C", 0.3333, 0.5, 0.2407], ["C", 0.5, 0.8333, 0.2407], ["C", 0.5, 0.3333, 0.2407], ["C", 0.6667, 0.6667, 0.2407], ["C", 0.8333, 0.0, 0.2407], ["C", 0.6667, 0.1667, 0.2407], ["C", 0.8333, 0.5, 0.2407], ["C", 0.0, 0.8333, 0.2407], ["C", 0.0, 0.3333, 0.2407], ["H", 0.1667, 0.6667, 0.2648], ["H", 0.3333, 0.0, 0.2648], ["H", 0.1667, 0.1667, 0.2648], ["H", 0.3333, 0.5, 0.2648], ["H", 0.5, 0.8333, 0.2648], ["H", 0.5, 0.3333, 0.2648], ["H", 0.6667, 0.6667, 0.2648], ["H", 0.8333, 0.0, 0.2648], ["H", 0.6667, 0.1667, 0.2648], ["H", 0.8333, 0.5, 0.2648], ["H", 0.0, 0.8333, 0.2648], ["H", 0.0, 0.3333, 0.2648], ["O", 0.2847, 0.9568, 0.7743], ["O", 0.8251, 0.0622, 0.747], ["O", 0.9892, 0.3366, 0.706], ["Zr", 0.8471, 0.0124, 0.6827], ["O", 0.0843, 0.0807, 0.7616], ["O", 0.8281, 0.6642, 0.6542], ["O", 0.7929, 0.8319, 0.7061], ["O", 0.1597, 0.8331, 0.9631], ["O", 0.0731, 0.8414, 0.7179], ["O", 0.061, 0.2955, 0.7867], ["Zr", 0.9577, 0.4331, 0.873], ["Zr", 0.7246, 0.4411, 0.7481], ["O", 0.4522, 0.6484, 0.7025], ["O", 0.8722, 0.6483, 0.7605], ["Zr", 0.6759, 0.8058, 0.8107], ["O", 0.6569, 0.8414, 0.8589], ["Tm", 0.4567, 0.8468, 0.6845], ["Tm", 0.1624, 0.0226, 0.686], ["O", 0.4869, 0.9991, 0.6523], ["O", 0.4372, 0.9186, 0.7287], ["O", 0.692, 0.0588, 0.6974], ["O", 0.7999, 0.0294, 0.8179], ["Tm", 0.2116, 0.7605, 0.8742], ["O", 0.542, 0.2376, 0.8337], ["Zr", 0.2107, 0.4899, 0.6882], ["Zr", 0.0326, 0.2352, 0.7409], ["O", 0.5175, 0.3022, 0.7728], ["O", 0.0231, 0.1337, 0.8537], ["O", 0.0287, 0.5074, 0.9631], ["Zr", 0.7857, 0.8023, 0.9306], ["O", 0.8224, 0.6754, 0.964], ["O", 0.5132, 0.2369, 0.9116], ["Zr", 0.372, 0.8564, 0.8029], ["O", 0.8146, 0.3863, 0.9069], ["O", 0.5028, 0.5019, 0.9639], ["Zr", 0.4546, 0.5874, 0.7468], ["O", 0.8429, 0.4888, 0.7081], ["O", 0.1878, 0.1694, 0.9098], ["O", 0.3542, 0.9208, 0.8422], ["Zr", 0.2247, 0.5456, 0.9304], ["O", 0.1564, 0.846, 0.6539], ["Tm", 0.9985, 0.1716, 0.9356], ["O", 0.4029, 0.4304, 0.8521], ["Zr", 0.6589, 0.1955, 0.9329], ["O", 0.3234, 0.1618, 0.7191], ["Zr", 0.517, 0.408, 0.8149], ["O", 0.4016, 0.4686, 0.7863], ["Tm", 0.0032, 0.6696, 0.6831], ["O", 0.3324, 0.6683, 0.7632], ["O", 0.3284, 0.6586, 0.6531], ["Zr", 0.4938, 0.6386, 0.8746], ["O", 0.68, 0.8395, 0.963], ["O", 0.9996, 0.9966, 0.9617], ["Tm", 0.2093, 0.7705, 0.7437], ["O", 0.5829, 0.4928, 0.7213], ["O", 0.0914, 0.5981, 0.9074], ["Zr", 0.196, 0.3095, 0.8729], ["O", 0.0336, 0.1058, 0.7055], ["O", 0.3642, 0.7039, 0.8925], ["O", 0.6371, 0.6506, 0.904], ["O", 0.3354, 0.4617, 0.9061], ["O", 0.9139, 0.8698, 0.8017], ["Zr", 0.3059, 0.1453, 0.7653], ["Tm", 0.8958, 0.8591, 0.7483], ["Tm", 0.9108, 0.5734, 0.9358], ["O", 0.2513, 0.1883, 0.8094], ["O", 0.6644, 0.3245, 0.654], ["O", 0.1901, 0.6608, 0.7023], ["O", 0.6923, 0.3582, 0.9628], ["O", 0.4971, 0.474, 0.654], ["O", 0.1787, 0.3519, 0.9612], ["O", 0.4439, 0.7205, 0.8196], ["Tm", 0.9265, 0.665, 0.8091], ["O", 0.8295, 0.1792, 0.9614], ["Tm", 0.2309, 0.5135, 0.803], ["O", 0.8439, 0.1735, 0.6518], ["Tm", 0.4066, 0.3366, 0.9334], ["O", 0.246, 0.4075, 0.728], ["O", 0.6275, 0.2434, 0.7156], ["Zr", 0.8018, 0.3011, 0.6845], ["O", 0.2761, 0.9514, 0.8982], ["O", 0.9948, 0.6182, 0.8526], ["O", 0.9866, 0.4862, 0.6547], ["O", 0.9725, 0.7998, 0.9159], ["Tm", 0.4894, 0.3005, 0.688], ["Tm", 0.6443, 0.6494, 0.6819], ["O", 0.8254, 0.2594, 0.8458], ["O", 0.9889, 0.9943, 0.6522], ["Zr", 0.6407, 0.0785, 0.7418], ["Zr", 0.0301, 0.1032, 0.8074], ["O", 0.3307, 0.1653, 0.6541], ["O", 0.6626, 0.8387, 0.6543], ["O", 0.3129, 0.1495, 0.9627], ["O", 0.6472, 0.7519, 0.7659], ["O", 0.5696, 0.031, 0.7886], ["O", 0.0446, 0.3276, 0.9005], ["O", 0.1504, 0.6878, 0.797], ["O", 0.7749, 0.2822, 0.7639], ["O", 0.7479, 0.4474, 0.8026], ["Zr", 0.795, 0.0505, 0.8665], ["Zr", 0.7046, 0.2384, 0.8085], ["O", 0.6468, 0.086, 0.8911], ["O", 0.1527, 0.4563, 0.8497], ["O", 0.3363, 0.672, 0.9631], ["O", 0.8505, 0.9941, 0.9067], ["Zr", 0.162, 0.9703, 0.9314], ["Tm", 0.47, 0.1042, 0.8734], ["O", 0.174, 0.35, 0.654], ["O", 0.6635, 0.6208, 0.8258], ["O", 0.5223, 0.0386, 0.9618]]}, "structure_after_r2scan": {"lattice_angstrom": [[9.228, 5.328, 0.0], [-9.228, 5.328, 0.0], [0.0, 0.0, 44.458]], "sites_fractional": [["Si", 0.996, 0.4952, 0.6171], ["Si", 0.1649, 0.835, 0.6171], ["Si", 0.9967, 0.9971, 0.6152], ["Si", 0.1657, 0.3334, 0.6173], ["Si", 0.3301, 0.6627, 0.6165], ["Si", 0.3308, 0.1638, 0.6168], ["Si", 0.4952, 0.4914, 0.6172], ["Si", 0.6618, 0.8324, 0.6165], ["Si", 0.4955, 0.9992, 0.6164], ["Si", 0.6643, 0.3298, 0.6164], ["Si", 0.8307, 0.6649, 0.617], ["Si", 0.8333, 0.1665, 0.6149], ["C", 0.1632, 0.665, 0.6036], ["C", 0.33, 0.9989, 0.6021], ["C", 0.1647, 0.1659, 0.603], ["C", 0.3325, 0.4975, 0.6026], ["C", 0.4964, 0.8314, 0.6026], ["C", 0.498, 0.329, 0.6025], ["C", 0.6626, 0.6639, 0.6037], ["C", 0.8299, 0.9974, 0.6021], ["C", 0.6652, 0.1651, 0.6022], ["C", 0.8308, 0.498, 0.603], ["C", 0.997, 0.8307, 0.6022], ["C", 0.9999, 0.3329, 0.6021], ["Si", 0.1658, 0.6664, 0.5604], ["Si", 0.3325, 0.9997, 0.5599], ["Si", 0.1666, 0.1668, 0.5601], ["Si", 0.3334, 0.4995, 0.5601], ["Si", 0.4993, 0.8328, 0.56], ["Si", 0.4996, 0.3323, 0.5599], ["Si", 0.6656, 0.666, 0.5603], ["Si", 0.8324, 0.9993, 0.5596], ["Si", 0.6662, 0.1664, 0.5598], ["Si", 0.833, 0.4996, 0.5601], ["Si", 0.9995, 0.8326, 0.5598], ["Si", 0.0004, 0.3337, 0.5598], ["C", 0.1667, 0.5, 0.5457], ["C", 0.3333, 0.8333, 0.5457], ["C", 0.1667, 1.0, 0.5457], ["C", 0.3333, 0.3333, 0.5457], ["C", 0.5, 0.6667, 0.5457], ["C", 0.5, 0.1667, 0.5457], ["C", 0.6667, 0.5, 0.5457], ["C", 0.8333, 0.8333, 0.5457], ["C", 0.6667, 1.0, 0.5457], ["C", 0.8333, 0.3333, 0.5457], ["C", 0.0, 0.6667, 0.5457], ["C", 0.0, 0.1667, 0.5457], ["Si", 0.1667, 0.5, 0.5031], ["Si", 0.3333, 0.8333, 0.5031], ["Si", 0.1667, 1.0, 0.5031], ["Si", 0.3333, 0.3333, 0.5031], ["Si", 0.5, 0.6667, 0.5031], ["Si", 0.5, 0.1667, 0.5031], ["Si", 0.6667, 0.5, 0.5031], ["Si", 0.8333, 0.8333, 0.5031], ["Si", 0.6667, 1.0, 0.5031], ["Si", 0.8333, 0.3333, 0.5031], ["Si", 0.0, 0.6667, 0.5031], ["Si", 0.0, 0.1667, 0.5031], ["C", 0.1667, 0.6667, 0.4889], ["C", 0.3333, 0.0, 0.4889], ["C", 0.1667, 0.1667, 0.4889], ["C", 0.3333, 0.5, 0.4889], ["C", 0.5, 0.8333, 0.4889], ["C", 0.5, 0.3333, 0.4889], ["C", 0.6667, 0.6667, 0.4889], ["C", 0.8333, 0.0, 0.4889], ["C", 0.6667, 0.1667, 0.4889], ["C", 0.8333, 0.5, 0.4889], ["C", 0.0, 0.8333, 0.4889], ["C", 0.0, 0.3333, 0.4889], ["Si", 0.1667, 0.6667, 0.4465], ["Si", 0.3333, 0.0, 0.4465], ["Si", 0.1667, 0.1667, 0.4465], ["Si", 0.3333, 0.5, 0.4465], ["Si", 0.5, 0.8333, 0.4465], ["Si", 0.5, 0.3333, 0.4465], ["Si", 0.6667, 0.6667, 0.4465], ["Si", 0.8333, 0.0, 0.4465], ["Si", 0.6667, 0.1667, 0.4465], ["Si", 0.8333, 0.5, 0.4465], ["Si", 0.0, 0.8333, 0.4465], ["Si", 0.0, 0.3333, 0.4465], ["C", 1.0, 0.5, 0.4325], ["C", 0.1667, 0.8333, 0.4325], ["C", 0.0, 0.0, 0.4325], ["C", 0.1667, 0.3333, 0.4325], ["C", 0.3333, 0.6667, 0.4325], ["C", 0.3333, 0.1667, 0.4325], ["C", 0.5, 0.5, 0.4325], ["C", 0.6667, 0.8333, 0.4325], ["C", 0.5, 1.0, 0.4325], ["C", 0.6667, 0.3333, 0.4325], ["C", 0.8333, 0.6667, 0.4325], ["C", 0.8333, 0.1667, 0.4325], ["Si", 1.0, 0.5, 0.3899], ["Si", 0.1667, 0.8333, 0.3899], ["Si", 0.0, 0.0, 0.3899], ["Si", 0.1667, 0.3333, 0.3899], ["Si", 0.3333, 0.6667, 0.3899], ["Si", 0.3333, 0.1667, 0.3899], ["Si", 0.5, 0.5, 0.3899], ["Si", 0.6667, 0.8333, 0.3899], ["Si", 0.5, 1.0, 0.3899], ["Si", 0.6667, 0.3333, 0.3899], ["Si", 0.8333, 0.6667, 0.3899], ["Si", 0.8333, 0.1667, 0.3899], ["C", 0.1667, 0.6667, 0.3757], ["C", 0.3333, 0.0, 0.3757], ["C", 0.1667, 0.1667, 0.3757], ["C", 0.3333, 0.5, 0.3757], ["C", 0.5, 0.8333, 0.3757], ["C", 0.5, 0.3333, 0.3757], ["C", 0.6667, 0.6667, 0.3757], ["C", 0.8333, 0.0, 0.3757], ["C", 0.6667, 0.1667, 0.3757], ["C", 0.8333, 0.5, 0.3757], ["C", 0.0, 0.8333, 0.3757], ["C", 0.0, 0.3333, 0.3757], ["H", 0.1667, 0.6667, 0.3516], ["H", 0.3333, 0.0, 0.3516], ["H", 0.1667, 0.1667, 0.3516], ["H", 0.3333, 0.5, 0.3516], ["H", 0.5, 0.8333, 0.3516], ["H", 0.5, 0.3333, 0.3516], ["H", 0.6667, 0.6667, 0.3516], ["H", 0.8333, 0.0, 0.3516], ["H", 0.6667, 0.1667, 0.3516], ["H", 0.8333, 0.5, 0.3516], ["H", 0.0, 0.8333, 0.3516], ["H", 0.0, 0.3333, 0.3516], ["Si", 0.0084, 0.5033, 0.0002], ["Si", 0.1674, 0.8337, 0.0002], ["Si", 0.0005, 0.0004, 0.9999], ["Si", 0.1723, 0.3403, 0.9995], ["Si", 0.3376, 0.6718, 0.0002], ["Si", 0.3317, 0.1641, 0.9998], ["Si", 0.5022, 0.5033, 0.0001], ["Si", 0.6683, 0.8358, 0.9997], ["Si", 0.5041, 0.0076, 0.9985], ["Si", 0.6722, 0.3403, 0.9998], ["Si", 0.8314, 0.6706, 0.001], ["Si", 0.8329, 0.1707, 0.9994], ["C", 0.1705, 0.6699, 0.0145], ["C", 0.3347, 0.0005, 0.0137], ["C", 0.1673, 0.1695, 0.0133], ["C", 0.3359, 0.5041, 0.0143], ["C", 0.5032, 0.8394, 0.0131], ["C", 0.5009, 0.3334, 0.0133], ["C", 0.6665, 0.6694, 0.0149], ["C", 0.8353, 0.0039, 0.0133], ["C", 0.6694, 0.172, 0.014], ["C", 0.8392, 0.5055, 0.0135], ["C", 0.001, 0.8357, 0.0142], ["C", 0.0025, 0.3344, 0.0136], ["Si", 0.1673, 0.6673, 0.0567], ["Si", 0.3339, 0.9999, 0.0563], ["Si", 0.1665, 0.1672, 0.0563], ["Si", 0.3335, 0.5005, 0.0565], ["Si", 0.5005, 0.8345, 0.0561], ["Si", 0.5, 0.3327, 0.0562], ["Si", 0.6663, 0.6671, 0.0568], ["Si", 0.8337, 0.0008, 0.0562], ["Si", 0.667, 0.1674, 0.0564], ["Si", 0.8345, 0.5009, 0.0564], ["Si", 0.0001, 0.8338, 0.0566], ["Si", 0.0003, 0.3332, 0.0564], ["C", 0.1667, 0.5, 0.0707], ["C", 0.3333, 0.8333, 0.0707], ["C", 0.1667, 1.0, 0.0707], ["C", 0.3333, 0.3333, 0.0707], ["C", 0.5, 0.6667, 0.0707], ["C", 0.5, 0.1667, 0.0707], ["C", 0.6667, 0.5, 0.0707], ["C", 0.8333, 0.8333, 0.0707], ["C", 0.6667, 1.0, 0.0707], ["C", 0.8333, 0.3333, 0.0707], ["C", 0.0, 0.6667, 0.0707], ["C", 0.0, 0.1667, 0.0707], ["Si", 0.1667, 0.5, 0.1133], ["Si", 0.3333, 0.8333, 0.1133], ["Si", 0.1667, 1.0, 0.1133], ["Si", 0.3333, 0.3333, 0.1133], ["Si", 0.5, 0.6667, 0.1133], ["Si", 0.5, 0.1667, 0.1133], ["Si", 0.6667, 0.5, 0.1133], ["Si", 0.8333, 0.8333, 0.1133], ["Si", 0.6667, 1.0, 0.1133], ["Si", 0.8333, 0.3333, 0.1133], ["Si", 0.0, 0.6667, 0.1133], ["Si", 0.0, 0.1667, 0.1133], ["C", 0.1667, 0.6667, 0.1275], ["C", 0.3333, 0.0, 0.1275], ["C", 0.1667, 0.1667, 0.1275], ["C", 0.3333, 0.5, 0.1275], ["C", 0.5, 0.8333, 0.1275], ["C", 0.5, 0.3333, 0.1275], ["C", 0.6667, 0.6667, 0.1275], ["C", 0.8333, 0.0, 0.1275], ["C", 0.6667, 0.1667, 0.1275], ["C", 0.8333, 0.5, 0.1275], ["C", 0.0, 0.8333, 0.1275], ["C", 0.0, 0.3333, 0.1275], ["Si", 0.1667, 0.6667, 0.1699], ["Si", 0.3333, 0.0, 0.1699], ["Si", 0.1667, 0.1667, 0.1699], ["Si", 0.3333, 0.5, 0.1699], ["Si", 0.5, 0.8333, 0.1699], ["Si", 0.5, 0.3333, 0.1699], ["Si", 0.6667, 0.6667, 0.1699], ["Si", 0.8333, 0.0, 0.1699], ["Si", 0.6667, 0.1667, 0.1699], ["Si", 0.8333, 0.5, 0.1699], ["Si", 0.0, 0.8333, 0.1699], ["Si", 0.0, 0.3333, 0.1699], ["C", 1.0, 0.5, 0.1839], ["C", 0.1667, 0.8333, 0.1839], ["C", 0.0, 0.0, 0.1839], ["C", 0.1667, 0.3333, 0.1839], ["C", 0.3333, 0.6667, 0.1839], ["C", 0.3333, 0.1667, 0.1839], ["C", 0.5, 0.5, 0.1839], ["C", 0.6667, 0.8333, 0.1839], ["C", 0.5, 1.0, 0.1839], ["C", 0.6667, 0.3333, 0.1839], ["C", 0.8333, 0.6667, 0.1839], ["C", 0.8333, 0.1667, 0.1839], ["Si", 1.0, 0.5, 0.2265], ["Si", 0.1667, 0.8333, 0.2265], ["Si", 0.0, 0.0, 0.2265], ["Si", 0.1667, 0.3333, 0.2265], ["Si", 0.3333, 0.6667, 0.2265], ["Si", 0.3333, 0.1667, 0.2265], ["Si", 0.5, 0.5, 0.2265], ["Si", 0.6667, 0.8333, 0.2265], ["Si", 0.5, 1.0, 0.2265], ["Si", 0.6667, 0.3333, 0.2265], ["Si", 0.8333, 0.6667, 0.2265], ["Si", 0.8333, 0.1667, 0.2265], ["C", 0.1667, 0.6667, 0.2407], ["C", 0.3333, 0.0, 0.2407], ["C", 0.1667, 0.1667, 0.2407], ["C", 0.3333, 0.5, 0.2407], ["C", 0.5, 0.8333, 0.2407], ["C", 0.5, 0.3333, 0.2407], ["C", 0.6667, 0.6667, 0.2407], ["C", 0.8333, 0.0, 0.2407], ["C", 0.6667, 0.1667, 0.2407], ["C", 0.8333, 0.5, 0.2407], ["C", 0.0, 0.8333, 0.2407], ["C", 0.0, 0.3333, 0.2407], ["H", 0.1667, 0.6667, 0.2648], ["H", 0.3333, 0.0, 0.2648], ["H", 0.1667, 0.1667, 0.2648], ["H", 0.3333, 0.5, 0.2648], ["H", 0.5, 0.8333, 0.2648], ["H", 0.5, 0.3333, 0.2648], ["H", 0.6667, 0.6667, 0.2648], ["H", 0.8333, 0.0, 0.2648], ["H", 0.6667, 0.1667, 0.2648], ["H", 0.8333, 0.5, 0.2648], ["H", 0.0, 0.8333, 0.2648], ["H", 0.0, 0.3333, 0.2648], ["O", 0.2846, 0.955, 0.7742], ["O", 0.8261, 0.0608, 0.7479], ["O", 0.989, 0.3328, 0.7058], ["Zr", 0.848, 0.0119, 0.682], ["O", 0.0839, 0.0782, 0.7617], ["O", 0.8286, 0.6632, 0.6542], ["O", 0.7923, 0.8319, 0.706], ["O", 0.1595, 0.8318, 0.9634], ["O", 0.0724, 0.8374, 0.7175], ["O", 0.0612, 0.2934, 0.7868], ["Zr", 0.9561, 0.4292, 0.873], ["Zr", 0.7253, 0.4393, 0.7478], ["O", 0.4533, 0.6463, 0.7026], ["O", 0.8747, 0.6462, 0.7607], ["Zr", 0.6763, 0.8023, 0.8106], ["O", 0.6569, 0.837, 0.859], ["Tm", 0.4593, 0.8453, 0.684], ["Tm", 0.1618, 0.0201, 0.6855], ["O", 0.4874, 0.9986, 0.6524], ["O", 0.4379, 0.9154, 0.7286], ["O", 0.6927, 0.0562, 0.6976], ["O", 0.7988, 0.0253, 0.8183], ["Tm", 0.2108, 0.7557, 0.874], ["O", 0.542, 0.2361, 0.8336], ["Zr", 0.2129, 0.4882, 0.6877], ["Zr", 0.0336, 0.2332, 0.7407], ["O", 0.5168, 0.2995, 0.7727], ["O", 0.0226, 0.1325, 0.8537], ["O", 0.0283, 0.5064, 0.9632], ["Zr", 0.7844, 0.8005, 0.9311], ["O", 0.8216, 0.6736, 0.9641], ["O", 0.512, 0.2328, 0.9121], ["Zr", 0.3723, 0.8545, 0.8028], ["O", 0.8142, 0.3819, 0.907], ["O", 0.5014, 0.5001, 0.9641], ["Zr", 0.4545, 0.5842, 0.7466], ["O", 0.8445, 0.4864, 0.7083], ["O", 0.187, 0.1673, 0.9099], ["O", 0.3561, 0.9178, 0.8423], ["Zr", 0.2235, 0.5437, 0.931], ["O", 0.1567, 0.8441, 0.654], ["Tm", 0.9988, 0.17, 0.936], ["O", 0.4024, 0.426, 0.8524], ["Zr", 0.6576, 0.1909, 0.9333], ["O", 0.3235, 0.1577, 0.7188], ["Zr", 0.5163, 0.4046, 0.8149], ["O", 0.4004, 0.4652, 0.7863], ["Tm", 0.0032, 0.6659, 0.6825], ["O", 0.3315, 0.6639, 0.7632], ["O", 0.3288, 0.6572, 0.6533], ["Zr", 0.4926, 0.6355, 0.8751], ["O", 0.6783, 0.8373, 0.9632], ["O", 0.9992, 0.9951, 0.9619], ["Tm", 0.2098, 0.768, 0.7435], ["O", 0.5846, 0.4913, 0.7212], ["O", 0.0904, 0.5961, 0.9077], ["Zr", 0.1953, 0.307, 0.8732], ["O", 0.0319, 0.101, 0.7059], ["O", 0.3647, 0.7022, 0.8933], ["O", 0.6361, 0.6478, 0.9045], ["O", 0.3343, 0.4595, 0.9063], ["O", 0.9126, 0.8674, 0.8016], ["Zr", 0.3054, 0.1432, 0.7651], ["Tm", 0.8975, 0.8578, 0.7477], ["Tm", 0.9087, 0.5699, 0.9359], ["O", 0.2497, 0.1839, 0.8095], ["O", 0.6649, 0.3236, 0.6541], ["O", 0.1892, 0.6564, 0.7023], ["O", 0.6918, 0.3557, 0.9627], ["O", 0.4959, 0.4726, 0.6542], ["O", 0.1785, 0.3499, 0.9615], ["O", 0.4438, 0.7186, 0.8197], ["Tm", 0.9227, 0.6619, 0.8095], ["O", 0.8296, 0.1772, 0.9617], ["Tm", 0.2303, 0.5113, 0.8031], ["O", 0.8422, 0.1707, 0.6518], ["Tm", 0.4063, 0.3349, 0.9335], ["O", 0.2466, 0.4039, 0.7278], ["O", 0.6284, 0.2413, 0.7154], ["Zr", 0.8019, 0.2984, 0.6841], ["O", 0.2737, 0.9479, 0.898], ["O", 0.9916, 0.6136, 0.8529], ["O", 0.9852, 0.4836, 0.6546], ["O", 0.9716, 0.7983, 0.9163], ["Tm", 0.4897, 0.2979, 0.6876], ["Tm", 0.6455, 0.6485, 0.6816], ["O", 0.8239, 0.2564, 0.8458], ["O", 0.9895, 0.9938, 0.6522], ["Zr", 0.6417, 0.0763, 0.7417], ["Zr", 0.0286, 0.1006, 0.8073], ["O", 0.3301, 0.164, 0.654], ["O", 0.6615, 0.8372, 0.6545], ["O", 0.3122, 0.148, 0.9628], ["O", 0.6466, 0.7477, 0.7659], ["O", 0.569, 0.0288, 0.7886], ["O", 0.045, 0.3266, 0.9011], ["O", 0.1508, 0.6852, 0.7977], ["O", 0.7737, 0.2796, 0.7639], ["O", 0.7476, 0.444, 0.8025], ["Zr", 0.7935, 0.046, 0.8668], ["Zr", 0.704, 0.2351, 0.8083], ["O", 0.6451, 0.0824, 0.8912], ["O", 0.154, 0.4576, 0.8503], ["O", 0.3354, 0.6701, 0.9633], ["O", 0.8489, 0.9921, 0.9071], ["Zr", 0.1619, 0.9674, 0.9317], ["Tm", 0.4687, 0.1024, 0.8733], ["O", 0.1726, 0.3472, 0.6541], ["O", 0.6648, 0.6176, 0.8257], ["O", 0.5209, 0.0358, 0.962]]}, "definitions": "The barrier for holes is the channel's valence edge less the insulator's, and that for electrons is the insulator's conduction edge less the channel's. By our own rule, the glass's valence edge passes over one filled level for every 20 anions, which in oxides usually puts it 0.2 to 0.7 eV under the highest, and with nitrogen can put it further. Its conduction edge passes over up to as many empty levels that are spread over fewer than ten atoms.", "run_times": ["r²SCAN and HSE06 on the channel's crystal in our DFT code (8 atoms): 8 s on 16 vCPUs (Intel Xeon).", "melt, quench and vibrations of the glass with PET-MAD, 6 runs (98 atoms): 2,028 to 2,115 s each on 4 vCPUs (AMD EPYC).", "r²SCAN relaxation of the glass in our DFT code, 6 runs (98 atoms): 185 to 569 s each on 16 vCPUs (AMD EPYC, Intel Xeon).", "levels of the glass in our DFT code, once with HSE06 and twice with dielectric-dependent PBE0, 6 runs (98 atoms): 231 to 616 s each on 16 vCPUs (AMD EPYC, Intel Xeon).", "melt and quench of the insulator on the channel with PET-MAD, 10 runs (278 atoms): 1,113 to 1,383 s each on 16 vCPUs (AMD EPYC, Intel Xeon).", "r²SCAN relaxation of the stack in our DFT code, 10 runs (374 atoms): 397 to 728 s each on 16 vCPUs (Intel Xeon)."]}